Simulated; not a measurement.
{"series": "Responses to fields and strains: ZnO with 2n Y on cation sites and n cation vacancies, in a cell of 48 formula units, stress-free", "what_changes": "the number n", "about": "These values are gathered from the members' own records, and the series may have further members that aren't given here. A pair of members is compared in the methods that have both. The methods disagree on it if two put it in opposite orders, each by more than any stated margin, and it's otherwise too close to tell if one is within that margin. Signs are counted likewise. A percentage is null where the mean size is within the margin. Agreement between methods doesn't show that they're right.", "quantities": [{"quantity": "the wurtzite phase's static permittivity along c", "methods_and_checks": ["DFT, for one domain at 0 K, from structures that the learned potential PET-MAD proposed. Each functional has its own relaxations. Against measurements, the static permittivity of stress-free cells in r²SCAN+rVV10 had errors of +12 to +18% (2 values) in ZnO and its alloys."], "members": [{"member": "n = 0 (Zn48O48)", "r²SCAN+rVV10": 9.52, "r²SCAN": 9.65, "PBEsol": 10.86, "LDA": 10.11, "HSE06": 9.04}, {"member": "n = 1 (Zn45Y2O48)", "r²SCAN+rVV10": 10.11, "r²SCAN": 10.29, "PBEsol": 11.43, "LDA": 10.64, "HSE06": 9.85}, {"member": "n = 2 (Zn42Y4O48)", "note": "Its own record lists a doubt. In r²SCAN+rVV10 the wurtzite cell would deform if it were wholly free, so its permittivity is only that of a held cell.", "r²SCAN": 12.51, "PBEsol": 13.14, "LDA": 12.04, "HSE06": 12.95}, {"member": "n = 3 (Zn39Y6O48)", "r²SCAN+rVV10": 10.82, "r²SCAN": 10.98, "PBEsol": 11.91, "LDA": 11.21, "HSE06": 10.5}]}, {"quantity": "the wurtzite phase's e33, in C/m²", "methods_and_checks": ["DFT, for one domain at 0 K, from structures that the learned potential PET-MAD proposed. Each functional has its own relaxations. Against measurements, the constants e of stress-free cells in r²SCAN+rVV10 had errors of +9 to +43% (3 values) in ZnO and its alloys."], "members": [{"member": "n = 0 (Zn48O48)", "r²SCAN+rVV10": 1.33, "r²SCAN": 1.26, "PBEsol": 1.25, "LDA": 1.32, "HSE06": 1.16}, {"member": "n = 1 (Zn45Y2O48)", "r²SCAN+rVV10": 1.41, "r²SCAN": 1.35, "PBEsol": 1.35, "LDA": 1.41, "HSE06": 1.27}, {"member": "n = 2 (Zn42Y4O48)", "note": "No value in r²SCAN+rVV10. It's unstable against some strain, so nothing that rests on its stiffness is given. Its own record lists a doubt. In r²SCAN+rVV10 the wurtzite cell would deform if it were wholly free.", "r²SCAN": 0.95, "PBEsol": 1.03, "LDA": 1.13, "HSE06": 0.06}, {"member": "n = 3 (Zn39Y6O48)", "r²SCAN+rVV10": 1.53, "r²SCAN": 1.49, "PBEsol": 1.5, "LDA": 1.54, "HSE06": 1.4}], "agreement": {"margin": 0.015, "all methods": {"on_each_member's_sign": {"agree": 4, "disagree": 0}, "on_each_pair's_order": {"agree": 6, "disagree": 0}}, "PBEsol against r²SCAN": {"on_each_member's_sign": {"agree": 4, "disagree": 0}, "on_each_pair's_order": {"agree": 6, "disagree": 0}, "mean_difference": 0.02, "mean_absolute_difference_as_percent_of_the_mean_size": 2.0, "mean_absolute_difference_in_changes_between_members_as_percent_of_their_mean_size": 16.4}, "LDA against r²SCAN": {"on_each_member's_sign": {"agree": 4, "disagree": 0}, "on_each_pair's_order": {"agree": 6, "disagree": 0}, "mean_difference": 0.0875, "mean_absolute_difference_as_percent_of_the_mean_size": 6.9, "mean_absolute_difference_in_changes_between_members_as_percent_of_their_mean_size": 22.8}, "HSE06 against r²SCAN": {"on_each_member's_sign": {"agree": 4, "disagree": 0}, "on_each_pair's_order": {"agree": 6, "disagree": 0}, "mean_difference": -0.29, "mean_absolute_difference_as_percent_of_the_mean_size": 23.0, "mean_absolute_difference_in_changes_between_members_as_percent_of_their_mean_size": 142.7}, "r²SCAN+rVV10 against r²SCAN": {"on_each_member's_sign": {"agree": 3, "disagree": 0}, "on_each_pair's_order": {"agree": 3, "disagree": 0}, "mean_difference": 0.0567, "mean_absolute_difference_as_percent_of_the_mean_size": 4.1, "mean_absolute_difference_in_changes_between_members_as_percent_of_their_mean_size": 13.0}}}, {"quantity": "the wurtzite phase's d33 with its plane clamped, in pm/V", "methods_and_checks": ["DFT, for one domain at 0 K, from structures that the learned potential PET-MAD proposed. Each functional has its own relaxations. Against measurements, the constants d of stress-free cells in r²SCAN+rVV10 had errors of +71 to +122% (2 values) in ZnO and its alloys."], "members": [{"member": "n = 0 (Zn48O48)", "r²SCAN+rVV10": 5.95, "r²SCAN": 5.71, "PBEsol": 5.75, "LDA": 5.51, "HSE06": 5.3}, {"member": "n = 1 (Zn45Y2O48)", "r²SCAN+rVV10": 6.74, "r²SCAN": 6.54, "PBEsol": 6.67, "LDA": 6.33, "HSE06": 6.22}, {"member": "n = 2 (Zn42Y4O48)", "note": "No value in r²SCAN+rVV10. It's unstable against some strain, so nothing that rests on its stiffness is given. Its own record lists a doubt. In r²SCAN+rVV10 the wurtzite cell would deform if it were wholly free. The wurtzite phase's softest strain has a modulus of 27 GPa in r²SCAN, 28 GPa in PBEsol, 15 GPa in LDA and 34 GPa in HSE06, so the constants d that involve it are uncertain.", "r²SCAN": 5.12, "PBEsol": 5.67, "LDA": 5.8, "HSE06": 0.4}, {"member": "n = 3 (Zn39Y6O48)", "r²SCAN+rVV10": 8.39, "r²SCAN": 8.23, "PBEsol": 8.59, "LDA": 7.97, "HSE06": 7.81}], "agreement": {"margin": 0.05, "all methods": {"on_each_member's_sign": {"agree": 4, "disagree": 0}, "on_each_pair's_order": {"agree": 5, "disagree": 1}}, "PBEsol against r²SCAN": {"on_each_member's_sign": {"agree": 4, "disagree": 0}, "on_each_pair's_order": {"agree": 6, "disagree": 0}, "mean_difference": 0.27, "mean_absolute_difference_as_percent_of_the_mean_size": 4.2, "mean_absolute_difference_in_changes_between_members_as_percent_of_their_mean_size": 17.3}, "LDA against r²SCAN": {"on_each_member's_sign": {"agree": 4, "disagree": 0}, "on_each_pair's_order": {"agree": 5, "disagree": 1}, "mean_difference": 0.0025, "mean_absolute_difference_as_percent_of_the_mean_size": 5.3, "mean_absolute_difference_in_changes_between_members_as_percent_of_their_mean_size": 27.9}, "HSE06 against r²SCAN": {"on_each_member's_sign": {"agree": 4, "disagree": 0}, "on_each_pair's_order": {"agree": 6, "disagree": 0}, "mean_difference": -1.47, "mean_absolute_difference_as_percent_of_the_mean_size": 22.9, "mean_absolute_difference_in_changes_between_members_as_percent_of_their_mean_size": 130.0}, "r²SCAN+rVV10 against r²SCAN": {"on_each_member's_sign": {"agree": 3, "disagree": 0}, "on_each_pair's_order": {"agree": 3, "disagree": 0}, "mean_difference": 0.2, "mean_absolute_difference_as_percent_of_the_mean_size": 2.9, "mean_absolute_difference_in_changes_between_members_as_percent_of_their_mean_size": 3.2}}}, {"quantity": "the wurtzite phase's thickness coupling kt², in %", "methods_and_checks": ["DFT, for one domain at 0 K, from structures that the learned potential PET-MAD proposed. Each functional has its own relaxations. This quantity wasn't checked against measurements in ZnO."], "members": [{"member": "n = 0 (Zn48O48)", "r²SCAN+rVV10": 8.6, "r²SCAN": 7.8, "PBEsol": 6.9, "LDA": 7.5, "HSE06": 7.1}, {"member": "n = 1 (Zn45Y2O48)", "r²SCAN+rVV10": 9.6, "r²SCAN": 8.9, "PBEsol": 8.2, "LDA": 8.6, "HSE06": 8.3}, {"member": "n = 2 (Zn42Y4O48)", "note": "No value in r²SCAN+rVV10. It's unstable against some strain, so nothing that rests on its stiffness is given. Its own record lists a doubt. In r²SCAN+rVV10 the wurtzite cell would deform if it were wholly free.", "r²SCAN": 4.2, "PBEsol": 4.8, "LDA": 5.8, "HSE06": 0.0}, {"member": "n = 3 (Zn39Y6O48)", "r²SCAN+rVV10": 11.8, "r²SCAN": 11.2, "PBEsol": 10.9, "LDA": 11.0, "HSE06": 10.5}], "agreement": {"margin": 0.15, "all methods": {"on_each_member's_sign": {"agree": 3, "disagree": 0, "too_close_to_tell": 1}, "on_each_pair's_order": {"agree": 6, "disagree": 0}}, "PBEsol against r²SCAN": {"on_each_member's_sign": {"agree": 4, "disagree": 0}, "on_each_pair's_order": {"agree": 6, "disagree": 0}, "mean_difference": -0.325, "mean_absolute_difference_as_percent_of_the_mean_size": 7.8, "mean_absolute_difference_in_changes_between_members_as_percent_of_their_mean_size": 22.2}, "LDA against r²SCAN": {"on_each_member's_sign": {"agree": 4, "disagree": 0}, "on_each_pair's_order": {"agree": 6, "disagree": 0}, "mean_difference": 0.2, "mean_absolute_difference_as_percent_of_the_mean_size": 7.5, "mean_absolute_difference_in_changes_between_members_as_percent_of_their_mean_size": 26.2}, "HSE06 against r²SCAN": {"on_each_member's_sign": {"agree": 3, "disagree": 0, "too_close_to_tell": 1}, "on_each_pair's_order": {"agree": 6, "disagree": 0}, "mean_difference": -1.55, "mean_absolute_difference_as_percent_of_the_mean_size": 19.3, "mean_absolute_difference_in_changes_between_members_as_percent_of_their_mean_size": 48.9}, "r²SCAN+rVV10 against r²SCAN": {"on_each_member's_sign": {"agree": 3, "disagree": 0}, "on_each_pair's_order": {"agree": 3, "disagree": 0}, "mean_difference": 0.7, "mean_absolute_difference_as_percent_of_the_mean_size": 7.5, "mean_absolute_difference_in_changes_between_members_as_percent_of_their_mean_size": 5.9}}}, {"quantity": "the wurtzite phase's C33, in GPa", "methods_and_checks": ["DFT, for one domain at 0 K, from structures that the learned potential PET-MAD proposed. Each functional has its own relaxations. Against measurements, the stiffness of stress-free cells in r²SCAN+rVV10 had errors of −19 to +14% (5 values) in ZnO and its alloys."], "members": [{"member": "n = 0 (Zn48O48)", "r²SCAN+rVV10": 223.0, "r²SCAN": 221.0, "PBEsol": 217.0, "LDA": 239.0, "HSE06": 219.0}, {"member": "n = 1 (Zn45Y2O48)", "r²SCAN+rVV10": 209.0, "r²SCAN": 207.0, "PBEsol": 202.0, "LDA": 222.0, "HSE06": 205.0}, {"member": "n = 2 (Zn42Y4O48)", "note": "No value in r²SCAN+rVV10. It's unstable against some strain, so nothing that rests on its stiffness is given. Its own record lists a doubt. In r²SCAN+rVV10 the wurtzite cell would deform if it were wholly free.", "r²SCAN": 185.0, "PBEsol": 182.0, "LDA": 195.0, "HSE06": 152.0}, {"member": "n = 3 (Zn39Y6O48)", "r²SCAN+rVV10": 182.0, "r²SCAN": 181.0, "PBEsol": 175.0, "LDA": 193.0, "HSE06": 179.0}], "agreement": {"margin": 1.5, "all methods": {"on_each_member's_sign": {"agree": 4, "disagree": 0}, "on_each_pair's_order": {"agree": 5, "disagree": 1}}, "PBEsol against r²SCAN": {"on_each_member's_sign": {"agree": 4, "disagree": 0}, "on_each_pair's_order": {"agree": 6, "disagree": 0}, "mean_difference": -4.5, "mean_absolute_difference_as_percent_of_the_mean_size": 2.3, "mean_absolute_difference_in_changes_between_members_as_percent_of_their_mean_size": 7.0}, "LDA against r²SCAN": {"on_each_member's_sign": {"agree": 4, "disagree": 0}, "on_each_pair's_order": {"agree": 6, "disagree": 0}, "mean_difference": 13.8, "mean_absolute_difference_as_percent_of_the_mean_size": 6.9, "mean_absolute_difference_in_changes_between_members_as_percent_of_their_mean_size": 19.0}, "HSE06 against r²SCAN": {"on_each_member's_sign": {"agree": 4, "disagree": 0}, "on_each_pair's_order": {"agree": 5, "disagree": 1}, "mean_difference": -9.75, "mean_absolute_difference_as_percent_of_the_mean_size": 4.9, "mean_absolute_difference_in_changes_between_members_as_percent_of_their_mean_size": 65.5}, "r²SCAN+rVV10 against r²SCAN": {"on_each_member's_sign": {"agree": 3, "disagree": 0}, "on_each_pair's_order": {"agree": 3, "disagree": 0}, "mean_difference": 1.67, "mean_absolute_difference_as_percent_of_the_mean_size": 0.8, "mean_absolute_difference_in_changes_between_members_as_percent_of_their_mean_size": 2.5}}}]}